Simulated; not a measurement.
{"formula": "CaMgSi", "space_group": "Pnma", "property": "relaxed structure and ground state", "method": {"name": "LDA", "program": "dft", "in_general": "The crystal is relaxed with density functional theory in a plane-wave PAW code, using LDA, the local density approximation, with spin. DFT starts from a learned potential's guess (PET-MAD or PET-OMat) where that lies near the starting structure, and from the starting structure too where the guess goes far. A few collinear magnetic orders are tried wherever a moment survives, and the relaxation keeps the starting symmetry unless such an order lowers it. All this is at 0 K, for perfectly ordered crystals, without zero-point energy, spin–orbit coupling, a Hubbard U or long-range dispersion forces.", "caveats": ["Its PAW files were made for PBE, and in tests two programs' LDA formation energies typically differed by 0.01 eV per atom, and by 0.02 in oxides."]}, "structure": {"cell": {"a": 7.301, "b": 4.345, "c": 8.132}, "sites": [["Ca", "4c", 0.0186, 0.25, 0.1814], ["Mg", "4c", 0.1452, 0.25, 0.5638], ["Si", "4c", 0.2691, 0.25, 0.8846]], "relaxed_in": "LDA", "starting_structure": "a measured one from the Crystallography Open Database", "before_relaxation": {"space_group": "Pnma", "cell": {"a": 7.475, "b": 4.427, "c": 8.315}, "sites": [["Ca", "4c", 0.0194, 0.25, 0.1808], ["Mg", "4c", 0.1442, 0.25, 0.5638], ["Si", "4c", 0.2707, 0.25, 0.8856]]}}, "values": {"volume_Å3_per_atom": 21.5, "density_g_per_cm3": 2.38, "formation_energy_eV_per_atom": -0.5, "band_gap_eV": 0.0, "magnetic_order": "none"}, "measured": ["Measured at an unlisted temperature: a = 7.475 Å, b = 4.427 Å and c = 8.315 Å (Whalen et al., Chemistry of Materials, 2010; COD 4000954). The relaxed volume is 6.2% smaller. In the measured cell, the relaxed fractional coordinates put every atom within 0.02 Å of its measured place."], "notes_on_the_results": {"notes": ["Relaxed CaMgSi: space group Pnma, 12 atoms in the primitive cell, 21.50 Å³ per atom, 2.38 g/cm³", "Neighbours: Ca has 5 Si (1 at 3.03, 2 at 3.07 and 2 at 3.14 Å), 6 Mg at 3.23 to 3.41 Å and 2 Ca at 3.67 Å. Mg has 4 Si (2 at 2.69, 1 at 2.76 and 1 at 2.78 Å), 2 Mg at 3.21 Å and 6 Ca at 3.23 to 3.41 Å. Si has 4 Mg (2 at 2.69, 1 at 2.76 and 1 at 2.78 Å) and 5 Ca (1 at 3.03, 2 at 3.07 and 2 at 3.14 Å).", "Formation energy: −0.500 eV per atom, from fcc Ca (space group Fm-3m), hcp Mg (space group P6_3/mmc) and Si (space group Fd-3m).", "Magnetism: no moments survive from a start with parallel spins.", "Band gap (LDA): none, as the valence and conduction bands overlap, by at least 0.13 eV. The density of states at the Fermi level, averaged over about 0.1 eV, is 0.07 per eV per atom."]}, "run_times": {"this_calculation": ["LDA single point, 4 runs (12 atoms): from 5 s (144 k-points, light settings) to 29 s (360 k-points) on 4 vCPUs, summing to 63 s.", "LDA relaxation (12 atoms, 160 k-points, 5 steps): 7 s on 16 vCPUs (AMD EPYC).", "LDA single point with band energies, 2 runs (12 atoms, 168 k-points): 6 s (bands at 170 k-points) and 10 s (bands at 492 k-points) on 16 vCPUs (AMD EPYC).", "LDA single point with band energies, 2 runs (12 atoms, 168 k-points): 16 s (bands at 20 k-points) and 20 s (bands at 28 k-points) on 4 vCPUs (Intel Xeon).", "Together these used 13 vCPU-minutes."]}}